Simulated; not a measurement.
{"formula": "Zr2MnIn", "space_group": "Pmma", "property": "orbital make-up of the electronic states", "method": {"name": "r²SCAN, with Löwdin's projections of the states", "program": "our DFT code", "known_error": "In our tests on 61 crystals, our DFT code and VASP agreed within 0.05 eV on a centre and 1 point on a share nine times in ten, but another choice of orbitals often changes a share by 10 to 60% of itself, and typically moves a centre by 0.1 eV, or by 0.3 for an early metal's d and 0.7 for a metal's p."}, "notes": ["Our DFT code projects the states on free atoms' orbitals, made orthogonal by Löwdin's method, and our own script averages over energy, so counts and shares are approximate.", "A shell's centre is the mean energy of the middle 80% of its filled states, over all its element's atoms, and its marks are the means around their 10% and 90% points. Its count includes its share of the bonds, so a formally empty shell has one too.", "Energies are from the Fermi level, and states are counted down to −12 eV, or −17 for Zr 4d, In 5s and In 5p. A shell may have gaps between its marks, so its centre is a mean and needn't be a level. Weight in a distant band can pull a mark far out, and the centre too.", "Densities of states are of both spins, and are converged to about 5%, except beside narrow peaks and in dips. Those at the Fermi level are averaged over about 0.1 eV, so beside a steep edge they take in its tail.", "The rest of the states lies in shells that aren't named, such as most elements' outer s, or in no orbital, as between the atoms. Most metals' empty p shells aren't projected on, so their neighbours' counts and shares take in part of that weight.", "These states are calculated without spin–orbit coupling, which would split In 5p.", "The remaining notes are on the crystal's structure and ground state.", "r²SCAN can give a metal moments that are too large, or that the real one lacks, and can choose the wrong order."], "caution": "The crystal's structure or ground state is in some doubt; see the notes after the results.", "structure": {"cell": {"a": 4.798, "b": 6.734, "c": 5.126}, "sites": [["Zr", "4k", 0.25, 0.2267, 0.2134], ["Mn", "2e", 0.25, 0, 0.6645], ["In", "2f", 0.25, 0.5, 0.7162]], "relaxed_in": "r²SCAN", "starting_structure": "a calculated one from the Alexandria database"}, "values": {"filled_shells": {"Zr 4d": {"electrons_per_atom": 3.2, "centre_eV": -1.66, "lower_mark_eV": -4.1, "upper_mark_eV": -0.3}, "Mn 3d": {"electrons_per_atom": 5.5, "centre_eV": -2.65, "lower_mark_eV": -3.6, "upper_mark_eV": -0.8}, "In 5s": {"electrons_per_atom": 1.1, "centre_eV": -6.06, "lower_mark_eV": -7.8, "upper_mark_eV": -3.1}, "In 5p": {"electrons_per_atom": 2.4, "centre_eV": -2.5, "lower_mark_eV": -5.6, "upper_mark_eV": -0.6}}, "states_at_the_fermi_level_per_eV_per_atom": 0.35, "mean_states_per_eV_per_atom_in_ranges_from_the_fermi_level": {"−1.5 to 0 eV": 0.89, "−0.3 to 0 eV": 0.83, "0 to 0.3 eV": 0.37, "0 to 1.5 eV": 0.84}, "shares_at_the_fermi_level_percent": {"Zr 4d": 62, "Mn 3d": 18, "In 5p": 11, "In 5s": 1, "the rest": 8}, "states_at_the_fermi_level_per_eV_per_atom_of_its_element": {"Zr 4d": 0.44, "Mn 3d": 0.25, "In 5s": 0.012, "In 5p": 0.16}}, "ground_state": {"method": "r²SCAN", "program": "our DFT code", "energy_above_hull_meV_per_atom": 104, "magnetic_order": "antiferromagnetic", "kind_of_order_is_decided_in_this_method": false}, "notes_on_the_results": {"notes": ["Within 1.5 eV of the Fermi level the density of states, per eV and atom and averaged over about 0.1 eV, is highest (1.19) at −0.85 eV. It stays above half of that from −1.98 to −0.08 eV, which reaches beyond those 1.5 eV. Within 1.5 eV of the Fermi level it is lowest (0.31) at +0.05 eV.", "The remaining notes are on the crystal's structure and ground state.", "The crystal's relaxation began in space group P4/mmm with 4 atoms in the primitive cell, and didn't keep that symmetry.", "The magnetic order is undecided, since the orders that were compared may have ended in different structures or states.", "Against the structure on which the magnetic orders were first compared, the lowest one's relaxation strains the crystal by up to 6.8% and shifts atoms by up to 0.41 Å."]}, "run_times": {"this_property": ["Our DFT code, r²SCAN single point with density of states (32 atoms, 96 k-points, 490-point k-mesh for the density of states, spin-polarised): 22 min on 16 vCPUs (Intel Xeon)."]}}